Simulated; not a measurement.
{"about": "The threshold displacement energy is the least kinetic energy that one atom of a crystal has to be given for a defect to be left behind. It decides which ions and electrons damage the crystal in plasma etching, ion implantation and electron microscopy, and it depends strongly on the direction of the kick.", "case": "W, bonded to 6 Se, in WSe2 (2H structure), kicked in one direction (random direction 2, along [−1 0.52 0.48 0.11], 36° from pointing at a bonded neighbour)", "series": ["Displacing W, bonded to 6 Se, in WSe2 (2H structure), as the kick's direction (indexed in hexagonal axes) changes", "Displacing an atom A, bonded to 6 X, in crystals AX2 of the 2H structure, with the kick's direction fixed (random direction 2, along [−1 0.52 0.48 0.11], 36° from pointing at a bonded neighbour), as the crystal changes"], "method": "Born–Oppenheimer molecular dynamics in r²SCAN, in VASP (plane waves to 300 eV, the PAW files W_sv, Se, the Γ point alone, no spin, and Gaussian smearing of 0.1 eV), in a cell of 150 atoms at the lattice constants of r²SCAN+rVV10. One atom of the relaxed crystal is given the kick, and our own velocity Verlet integrator moves the atoms on VASP's forces. Friction on the half of the atoms that lie farthest from the kick stands in for the rest of the crystal. A trajectory ends once every atom is back on a site of its own element, though not necessarily its first one, or once the damage has stopped changing. What is left is then relaxed, and counts as damage if an atom is still out of place and the cell lies over 0.5 eV above the perfect one. The kick is raised in strides of 20%, or more while no atom gets far, and the first stride that leaves damage is halved. Where an atom first went over 1.8 bonds and came back, at under two thirds of the threshold, the kicks 9.5% on either side are tried too. This is the bulk crystal, in which the next layer stops an atom that would leave a monolayer.", "limits": "The nuclei are classical and start at rest, with no thermal or zero-point motion, which would blur the threshold. The electrons stay in their lowest state without spin, so excited states and doping play no part. The cell as a whole is neutral, though a vacancy and an interstitial in it can take opposite charges. Damage counts as lasting if it's still there at the end, however small the barrier to its healing, so much of it may not survive at room temperature. A stronger kick doesn't always leave more damage, and a narrow window of damage can be missed between the kicks that were tried, or below them.", "tests_of_the_method": "The cell's size, the friction and the rules for ending a trajectory were tested without DFT, on 180 thresholds in eight classical models of Si, diamond, SiC, GaN, CdTe, quartz and MgO, against longer runs in cells of about 4,000 atoms with no friction, and with the damage relaxed in both. Of the thresholds for any damage, 60% were the same and 86% within 20%, but 8% differed by over a factor of 1.5, and those for a vacancy and an interstitial did about as well. In the same models a search in steps of 9.5% found a lower window of damage in a tenth of the cases, a median 30% lower. The PAW files' errors at short range are from two free atoms' energy in r²SCAN, in VASP at 400 eV, less that with all electrons, in PySCF. Of 24 relaxed vacancy–interstitial pairs that were drawn at random (in Al2O3, AlN, GaAs, Ge, MgO, Si3N4, SiC, SiGe, SiO2), and run for 0.5 ps at about 250 K, 24 lasted. ", "lab_check": "In crystals of this sort these thresholds haven't been checked against measurements. In oxides, the same method's least thresholds for O came out 60% and 72% under two measured ones.", "crystal_in_r²SCAN": {"name": "WSe2 (2H structure)", "axes_in_which_directions_are_indexed_Å": {"a": [3.305, 0.0, 0.0], "b": [-1.653, 2.863, 0.0], "c": [0.0, 0.0, 13.18]}, "volume_per_atom_Å³": 20.78, "masses_Da": {"W": 183.84, "Se": 78.97}, "shortest_distance_between_the_supercell's_images_Å": 15.8, "the_struck_atom's_bonds_Å": {"Se": [2.53, 2.53, 2.53, 2.53, 2.53, 2.53]}, "note": "The cell, and so its axes and volume, are r²SCAN+rVV10's.", "the_struck_atom's_Bader_charge": 1.09, "mean_Bader_charges": {"W": 1.09, "Se": -0.55}}, "direction": {"name": "random direction 2, along [−1 0.52 0.48 0.11], 36° from pointing at a bonded neighbour", "unit_vector": [-0.96, 0.019, 0.28], "atoms_near_its_line": [{"element": "Se", "ahead_Å": 0.5, "aside_Å": 2.48}, {"element": "Se", "ahead_Å": 1.1, "aside_Å": 2.28}, {"element": "Se", "ahead_Å": 2.03, "aside_Å": 1.51}, {"element": "W", "ahead_Å": 3.17, "aside_Å": 0.93}, {"element": "Se", "ahead_Å": 3.67, "aside_Å": 1.96}]}, "threshold_displacement_energy_in_r²SCAN": {"for_any_lasting_damage": {"eV": 49.1, "between_eV": [46.9, 51.4]}, "for_a_vacancy_and_an_interstitial": {"eV": 49.1, "between_eV": [46.9, 51.4]}, "about": "Each is the middle of the two kicks that it lies between. The second needs an empty site: one that is left over when as many sites as possible are each given an atom of their own, within 0.8 of their shortest bond, or 0.65 for an atom of another element that has a nearer site. The second is usually sought up to three times the first, or 153 eV. The first also counts switched bonds and swapped atoms, if they cost over 0.5 eV. Either counts damage among any of the crystal's elements, and not only the struck one."}, "kicks_tried_in_r²SCAN": [{"kick_eV": 6.91, "outcome": "no damage: the crystal healed", "farthest_move_of_the_struck_atom_Å": 0.92, "most_kinetic_energy_of_another_atom_eV": 1.6, "fs": 64, "steps": 14, "drift_in_energy_as_percent_of_the_kick": 0.4}, {"kick_eV": 11.9, "outcome": "no damage: the crystal healed", "farthest_move_of_the_struck_atom_Å": 1.49, "most_kinetic_energy_of_another_atom_eV": 2.8, "fs": 304, "steps": 51, "drift_in_energy_as_percent_of_the_kick": -0.1}, {"kick_eV": 17.2, "outcome": "no damage: the crystal healed", "farthest_move_of_the_struck_atom_Å": 1.78, "most_kinetic_energy_of_another_atom_eV": 4.1, "fs": 317, "steps": 60, "drift_in_energy_as_percent_of_the_kick": 0.0}, {"kick_eV": 20.6, "outcome": "no damage: the crystal healed", "farthest_move_of_the_struck_atom_Å": 1.91, "most_kinetic_energy_of_another_atom_eV": 4.9, "fs": 328, "steps": 65, "drift_in_energy_as_percent_of_the_kick": 0.1}, {"kick_eV": 24.8, "outcome": "no damage: the crystal healed", "farthest_move_of_the_struck_atom_Å": 2.04, "most_kinetic_energy_of_another_atom_eV": 6.8, "fs": 412, "steps": 81, "drift_in_energy_as_percent_of_the_kick": -0.1}, {"kick_eV": 29.7, "outcome": "no damage: the crystal healed", "farthest_move_of_the_struck_atom_Å": 2.17, "most_kinetic_energy_of_another_atom_eV": 9.2, "fs": 428, "steps": 88, "drift_in_energy_as_percent_of_the_kick": -0.3}, {"kick_eV": 35.7, "outcome": "no damage: the crystal healed", "farthest_move_of_the_struck_atom_Å": 2.42, "most_kinetic_energy_of_another_atom_eV": 12.1, "fs": 572, "steps": 115, "drift_in_energy_as_percent_of_the_kick": -0.1}, {"kick_eV": 42.8, "outcome": "no damage: the crystal healed", "farthest_move_of_the_struck_atom_Å": 3.33, "most_kinetic_energy_of_another_atom_eV": 15.4, "fs": 886, "steps": 174, "drift_in_energy_as_percent_of_the_kick": -0.5}, {"kick_eV": 46.9, "outcome": "no damage: the crystal healed", "farthest_move_of_the_struck_atom_Å": 3.59, "most_kinetic_energy_of_another_atom_eV": 17.2, "fs": 631, "steps": 128, "drift_in_energy_as_percent_of_the_kick": -0.1}, {"kick_eV": 51.4, "outcome": "damage (empty sites: 1 Se; atoms between sites or sharing one: 1 Se)", "farthest_move_of_the_struck_atom_Å": 4.16, "most_kinetic_energy_of_another_atom_eV": 19.0, "stored_energy_eV": 6.86, "fs": 1583, "steps": 274, "drift_in_energy_as_percent_of_the_kick": -1.0}], "course_of_the_weakest_damaging_kick_in_r²SCAN": {"kick_eV": 51.4, "columns": ["fs", "the struck atom's distance from its site, Å", "its kinetic energy, eV", "the cell's potential energy, eV"], "rows": [[9.07, 0.66, 46.56, 4.73], [12.32, 0.88, 42.72, 8.14], [19.32, 1.32, 33.71, 13.38], [27.46, 1.75, 21.01, 18.36], [43.53, 2.25, 6.63, 16.27], [62.25, 2.54, 3.22, 24.09], [93.1, 2.87, 1.75, 30.02], [145.42, 3.52, 1.76, 37.48], [210.86, 3.87, 0.55, 37.26], [317.23, 4.08, 0.71, 36.08], [469.17, 3.4, 0.34, 28.64], [703.79, 1.98, 0.42, 27.86], [1058.43, 0.9, 0.08, 21.05]], "highest_potential_energy": {"eV": 38.66, "as_percent_of_the_kick": 75, "fs": 194.5, "the_struck_atom's_distance_from_its_site_Å": 3.81}, "most_kinetic_energy_of_another_atom": {"element": "W", "eV": 18.97, "fs": 46.0}, "closest_approaches_Å": {"Se–Se": 1.95, "Se–W": 1.87, "W–W": 1.7}, "error_of_the_PAW_files_for_two_free_atoms_that_close_as_percent_of_the_kick": {"Se–Se": 0.0, "Se–W": -0.1, "W–W": 1.1}}, "what_it_leaves_in_r²SCAN": {"kick_eV": 51.4, "the_struck_atom_ends": "on its own site, 0.4 Å from its start", "empty_sites": [{"element": "Se", "from_the_struck_atom's_site_Å": 2.53}], "atoms_out_of_place": 1, "those_atoms": [{"atom": "another Se (number 4)", "moved_Å": 1.79, "nearest_site": "Se", "from_that_site_Å": 1.79, "from_the_nearest_empty_site_or_its_periodic_image_Å": 5.59, "neighbours_Å": [["Se", 2.26], ["Se", 2.39]]}], "atoms_that_took_a_like_atom's_site": 1, "stored_energy_eV": 6.86, "stored_as_percent_of_the_kick": 13}, "energies_by_method": {"about": "Single points in VASP, without spin, on the r²SCAN structures from the kick of 51.4 eV, each less the perfect cell's energy in the same method. They show how far the methods agree on the energies behind the threshold, and aren't thresholds themselves.", "potential_energy_of_its_highest_frame": {"r²SCAN": {"eV": 38.66}, "PBEsol": {"eV": 36.25, "percent_over_r²SCAN": -6.2}, "RPBE": {"eV": 36.85, "percent_over_r²SCAN": -4.7}, "HSE06": {"eV": 40.62, "percent_over_r²SCAN": 5.1}, "with_other_settings": {"r²SCAN on four k-points": {"eV": 38.7, "percent_over_r²SCAN": 0.1}}, "the_methods_agree_on_its_sign": true}, "energy_stored_in_the_relaxed_damage": {"r²SCAN": {"eV": 6.86}, "PBEsol": {"eV": 6.28, "percent_over_r²SCAN": -8.4}, "RPBE": {"eV": 6.65, "percent_over_r²SCAN": -3.0}, "HSE06": {"eV": 6.91, "percent_over_r²SCAN": 0.7}, "with_other_settings": {"r²SCAN on four k-points": {"eV": 6.87, "percent_over_r²SCAN": 0.2}}, "the_methods_agree_on_its_sign": true}, "spin": "In r²SCAN, a start from parallel moments on the atoms around the damage finds no lower state with spin."}, "projectiles_from_r²SCAN's_threshold_for_any_damage": {"about": "The least energy with which each could hand a free atom of this element 49.1 eV, in one head-on collision. These aren't a real ion's thresholds: it loses energy on its way in and pushes on several atoms at once, but in a compound can hand on more by way of another element's atom.", "ions_eV": {"H": 2260.0, "He": 589.0, "B": 234.0, "F": 145.0, "Ar": 83.7, "As": 59.7, "Xe": 50.5}, "electron_keV": 1600.0}, "structures": {"about": "Lengths are in Å, positions are Cartesian, and atoms are counted from 0.", "primitive_cell": {"symbols": ["W", "W", "Se", "Se", "Se", "Se"], "cell": [[3.3054, 0.0, 0.0], [-1.6527, 2.8625, 0.0], [0.0, 0.0, 13.1797]], "positions": [[0.0, 1.9084, 3.2949], [1.6527, 0.9542, 9.8848], [0.0, 1.9084, 8.2177], [1.6527, 0.9542, 4.962], [1.6527, 0.9542, 1.6278], [0.0, 1.9084, 11.5519]]}, "struck_atom_of_the_primitive_cell": 0, "supercell_in_primitive_vectors": [[3, 2, -1], [2, 3, 1], [5, 0, 0]], "struck_atom_of_the_supercell": {"number": 0, "starts_at": [0.0, 1.909, 3.295]}, "supercell_after_the_kick_of_51.4_eV": {"symbols": ["W", "W", "Se", "Se", "Se", "Se", "W", "W", "Se", "Se", "Se", "Se", "W", "W", "Se", "Se", "Se", "Se", "W", "W", "Se", "Se", "Se", "Se", "W", "W", "Se", "Se", "Se", "Se", "W", "W", "Se", "Se", "Se", "Se", "W", "W", "Se", "Se", "Se", "Se", "W", "W", "Se", "Se", "Se", "Se", "W", "W", "Se", "Se", "Se", "Se", "W", "W", "Se", "Se", "Se", "Se", "W", "W", "Se", "Se", "Se", "Se", "W", "W", "Se", "Se", "Se", "Se", "W", "W", "Se", "Se", "Se", "Se", "W", "W", "Se", "Se", "Se", "Se", "W", "W", "Se", "Se", "Se", "Se", "W", "W", "Se", "Se", "Se", "Se", "W", "W", "Se", "Se", "Se", "Se", "W", "W", "Se", "Se", "Se", "Se", "W", "W", "Se", "Se", "Se", "Se", "W", "W", "Se", "Se", "Se", "Se", "W", "W", "Se", "Se", "Se", "Se", "W", "W", "Se", "Se", "Se", "Se", "W", "W", "Se", "Se", "Se", "Se", "W", "W", "Se", "Se", "Se", "Se", "W", "W", "Se", "Se", "Se", "Se"], "cell": [[6.6108, 5.7251, -13.1797], [1.6527, 8.5876, 13.1797], [16.5269, 0.0, 0.0]], "positions": [[-0.25, 1.87, 3.55], [1.66, 0.95, 9.89], [0.01, 1.9, 8.22], [1.56, 0.95, 5.17], [0.96, 1.41, 0.04], [0.0, 1.91, 11.55], [3.37, 1.97, 3.55], [4.96, 0.96, 9.87], [3.3, 1.9, 8.21], [5.01, 0.93, 5.12], [4.9, 0.98, 1.77], [3.32, 1.92, 11.54], [1.63, 4.75, 3.45], [3.32, 3.81, 9.85], [1.65, 4.73, 8.18], [3.31, 3.89, 5.14], [3.27, 3.78, 1.78], [1.67, 4.82, 11.49], [6.6, 1.9, 3.38], [8.26, 0.96, 9.83], [6.6, 1.92, 8.19], [8.29, 0.95, 5.01], [8.25, 0.97, 1.68], [6.63, 1.91, 11.52], [4.93, 4.78, 3.39], [6.62, 3.82, 9.86], [4.98, 4.72, 8.16], [6.62, 3.83, 5.02], [6.58, 3.81, 1.71], [4.96, 4.81, 11.49], [3.29, 7.64, 3.34], [4.98, 6.66, 9.75], [3.32, 7.56, 8.04], [4.96, 6.71, 5.01], [4.94, 6.66, 1.69], [3.33, 7.66, 11.36], [9.92, 1.92, 3.34], [11.58, 0.95, 9.83], [9.93, 1.93, 8.18], [11.62, 0.95, 5.0], [11.6, 0.99, 1.67], [9.92, 1.89, 11.51], [8.26, 4.77, 3.34], [9.92, 3.82, 9.87], [8.28, 4.76, 8.19], [9.91, 3.81, 5.01], [9.91, 3.82, 1.67], [8.27, 4.78, 11.52], [6.6, 7.64, 3.33], [8.28, 6.67, 9.83], [6.66, 7.61, 8.12], [8.26, 6.68, 4.99], [8.26, 6.68, 1.67], [6.6, 7.65, 11.44], [4.96, 10.51, 3.33], [6.64, 9.54, 9.74], [5.03, 10.52, 8.04], [6.59, 9.54, 5.0], [6.61, 9.56, 1.68], [4.96, 10.47, 11.35], [13.28, 1.86, 3.35], [14.88, 0.96, 9.87], [13.25, 1.93, 8.2], [18.15, 0.99, 2.17], [14.87, 0.99, 1.66], [13.21, 1.89, 11.53], [11.56, 4.76, 3.35], [13.22, 3.81, 9.88], [11.58, 4.77, 8.21], [13.21, 3.75, 5.03], [13.22, 3.79, 1.71], [11.57, 4.77, 11.54], [9.91, 7.64, 3.34], [11.57, 6.68, 9.87], [9.94, 7.63, 8.19], [11.56, 6.68, 5.0], [11.56, 6.67, 1.67], [9.91, 7.63, 11.52], [8.23, 10.52, 3.37], [9.92, 9.54, 9.85], [8.32, 10.52, 8.15], [9.9, 9.54, 5.01], [9.9, 9.57, 1.7], [8.24, 10.48, 11.48], [6.58, 13.48, 3.35], [8.27, 12.4, 9.84], [6.65, 13.4, 8.17], [8.14, 12.43, 5.08], [8.25, 12.46, 1.74], [6.58, 13.33, 11.49], [14.85, 4.76, 3.41], [16.53, 3.81, 9.87], [14.87, 4.75, 8.2], [16.44, 3.81, 5.14], [16.49, 3.73, 1.84], [14.88, 4.79, 11.53], [13.21, 7.63, 3.34], [14.88, 6.67, 9.83], [13.21, 7.62, 8.19], [14.85, 6.7, 5.02], [14.86, 6.64, 1.7], [13.24, 7.64, 11.51], [11.56, 10.51, 3.37], [13.22, 9.55, 9.83], [11.56, 10.5, 8.19], [13.22, 9.53, 5.0], [13.19, 9.55, 1.68], [11.58, 10.48, 11.52], [9.87, 13.29, 3.52], [11.57, 12.4, 9.87], [9.93, 13.37, 8.21], [11.58, 12.36, 5.1], [11.51, 12.45, 1.76], [9.91, 13.35, 11.54], [16.5, 7.63, 3.35], [18.19, 6.68, 9.76], [16.5, 7.57, 8.08], [18.16, 6.71, 5.03], [18.16, 6.62, 1.72], [16.56, 7.67, 11.43], [14.86, 10.5, 3.33], [16.46, 9.5, 9.68], [14.81, 10.51, 8.1], [16.52, 9.56, 4.98], [16.51, 9.53, 1.66], [14.91, 10.48, 11.44], [13.19, 13.37, 3.41], [14.89, 12.4, 9.8], [13.2, 13.37, 8.19], [14.89, 12.39, 5.0], [14.83, 12.43, 1.7], [13.25, 13.34, 11.51], [18.18, 10.5, 3.31], [19.9, 9.51, 9.62], [18.16, 10.51, 8.02], [19.82, 9.57, 4.98], [19.83, 9.54, 1.66], [18.16, 10.51, 11.1], [16.53, 13.37, 3.33], [18.19, 12.49, 9.67], [16.48, 13.41, 8.09], [18.19, 12.41, 4.97], [18.18, 12.42, 1.65], [16.56, 13.33, 11.44], [19.85, 13.38, 3.31], [21.49, 12.4, 9.75], [19.88, 13.42, 8.08], [21.49, 12.47, 4.99], [21.53, 12.44, 1.67], [19.82, 13.32, 11.43]]}}, "run_times": ["r²SCAN+rVV10 relaxation of the crystal's own cell in VASP (6 atoms): 767 s on 16 vCPUs (AMD EPYC).", "r²SCAN relaxation in VASP (150 atoms): 704 s on 32 vCPUs (AMD EPYC).", "a leg of a r²SCAN trajectory in VASP, 14 runs (150 atoms): 872 to 7,299 s each on 32 vCPUs (AMD EPYC, Intel Xeon).", "r²SCAN relaxation after a trajectory, in VASP (150 atoms): 1,241 s on 32 vCPUs (Intel Xeon).", "single points in VASP (r²SCAN, PBEsol, RPBE), 3 runs (150 atoms): 282 to 565 s each on 32 vCPUs (AMD EPYC).", "single point in VASP (r²SCAN), 4 runs (150 atoms): 676 to 1,135 s each on 32 vCPUs (AMD EPYC, Intel Xeon).", "single points in VASP (r²SCAN, HSE06), 3 runs (150 atoms): 3,413 to 5,505 s each on 32 vCPUs (AMD EPYC, Intel Xeon).", "r²SCAN single point in VASP, with Bader's charges by critic2 (150 atoms): 245 s on 32 vCPUs (AMD EPYC)."]}